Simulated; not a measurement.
{"formula": "Y3Zn2", "space_group": "P4/mmm", "property": "relaxed structure and formation energy", "method": {"name": "r²SCAN", "program": "dft", "known_error": "On alloys and other crystals with few anions or none in our tests, it missed measured formation enthalpies by 0.05 eV per atom and volumes by 1.5% on average. Its competing phases and elements may have used any of our builds. Put on one zero, their energies agreed within 0.13 meV per atom in nine of ten, but about one magnetic run in fifty ended in another state."}, "notes": ["A learned potential took the relaxation's first steps, and DFT finished it. No distortion of lower symmetry was looked for, except any that an order of spins or orbitals brings, so the crystal may be unstable against one.", "The hull is built from a list of measured and predicted phases of these elements, in the same method. Most of those were relaxed by a learned potential and then loosely by DFT, which in a few left the potential's cell as it was.", "In our tests the cohesive energies of 22 transition metals missed by 0.4 eV per atom on average, and a compound carries its elements' errors in proportion.", "The states at the Fermi level are averaged over about 0.1 eV.", "A label such as Y1 counts that element's sites, in the structure's order.", "The formation energy is relative to hcp Y (ferromagnetic in r²SCAN, unlike the real metal; the moments lower that metal by about 40 meV per Y atom) and hcp Zn.", "Our list of phases has no other structure of this formula, so none was compared."], "values": {"formation_energy_eV_per_atom": -0.294, "energy_above_hull_meV_per_atom": 24, "cohesive_energy_eV_per_atom": 3.35, "band_gap_eV": 0.0, "states_at_fermi_level_per_eV_per_atom": 1.01, "unenhanced_sommerfeld_coefficient_mJ_per_K2_per_mol_of_atoms": 2.39, "density_g_per_cm3": 5.3, "volume_Å3_per_atom": 24.91, "magnetic_order": "none", "dimensions_of_bonding": 3, "is_polar": false, "nearest_neighbours_Å": {"Y–Zn": 3.07, "Y–Y": 3.55}, "neighbours": {"Y1": "8 Zn at 3.10 Å and 6 Y at 3.56 Å", "Y2": "12 Y (4 at 3.56 and 8 at 3.70 Å) [cuboctahedron]", "Y3": "8 Zn (4 at 3.07 and 4 at 3.08 Å) and 6 Y (1 at 3.55 and 5 at 3.56 Å)", "Y4": "4 Zn at 3.08 Å and 9 Y (1 at 3.55, 4 at 3.56 and 4 at 3.70 Å)", "Zn1": "8 Y (4 at 3.07 and 4 at 3.10 Å)", "Zn2": "8 Y at 3.08 Å"}, "shortest_distances_of_other_pairs_Å": {"Zn–Zn": 3.53}, "lowest_mixture_of_other_formulas": [{"formula": "Y2Zn", "space_group": "Pnma", "share_of_atoms": 0.6, "formation_energy_eV_per_atom": -0.273, "structure_is_from": "OQMD"}, {"formula": "YZn", "space_group": "Pm-3m", "share_of_atoms": 0.4, "formation_energy_eV_per_atom": -0.385, "structure_is_from": "the Materials Project"}], "energy_above_that_mixture_meV_per_atom": 24}, "structure": {"cell": {"a": 3.561, "c": 19.643}, "sites": [["Y", "1a", 0, 0, 0], ["Y", "1d", 0.5, 0.5, 0.5], ["Y", "2g", 0, 0, 0.1813], ["Y", "2g", 0, 0, 0.3621], ["Zn", "2h", 0.5, 0.5, 0.0921], ["Zn", "2h", 0.5, 0.5, 0.2719]], "relaxed_in": "r²SCAN", "before_relaxation": {"source": "a calculated one from the Alexandria database", "space_group": "P4/mmm", "cell": {"a": 3.582, "c": 19.449}, "sites": [["Y", "1a", 0, 0, 0], ["Y", "1d", 0.5, 0.5, 0.5], ["Y", "2g", 0, 0, 0.1835], ["Y", "2g", 0, 0, 0.3666], ["Zn", "2h", 0.5, 0.5, 0.0929], ["Zn", "2h", 0.5, 0.5, 0.2754]]}}, "notes_on_the_results": {"notes": ["The relaxed crystal is itself among the listed phases, one from Alexandria.", "No lower state came from starting with parallel or opposed spins. The first, coarse run had moments, which died in the relaxation."]}, "run_times": {"relaxation_and_ground_state": ["The learned potential PET-MAD, first guess at the structure, which DFT may not use (10 atoms): 11 s on 4 vCPUs (AMD EPYC).", "r²SCAN single point, 15 runs: from 9 s (10 atoms, 128 k-points, light settings) to 29 s (20 atoms, 64 k-points, spin-polarised, light settings) on 4 vCPUs (AMD EPYC), summing to 5.1 min.", "r²SCAN single point, 4 runs (20 atoms, spin-polarised, light settings): from 11 s to 44 s (both of those: 64 k-points) on 16 vCPUs (AMD EPYC), summing to 81 s.", "r²SCAN relaxation, 2 runs (10 atoms, 144 k-points, spin-polarised, 5 steps): 21 to 23 s each on 16 vCPUs (AMD EPYC).", "r²SCAN single point with band energies (10 atoms, 196 k-points, bands at 120 k-points): 11 s on 16 vCPUs (AMD EPYC).", "Together these used 57 vCPU-minutes."]}}